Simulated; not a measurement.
{"formula": "Nb4AuB2S", "space_group": "P-6m2", "property": "Mössbauer parameters", "of": {"nucleus": "197Au"}, "method": {"name": "r²SCAN", "program": "dft", "known_error": "Those of linear gold(I) were 11 to 38% too small, and those of square-planar gold(III) up to 1.9 mm/s off, most of all where the measured one is near zero."}, "notes": ["Spin–orbit coupling is left out, which can move the gradients at and beside Au. In our tests it moved some heavy elements' by next to nothing, and Bi's in Bi₂Se₃ by over half.", "The line was fitted to shifts from −1.47 to +2.45 mm/s, so one outside that range may be further off."], "structure": {"cell": {"a": 3.296, "c": 12.64}, "sites": [["Nb", "2g", 0, 0, 0.3646], ["Nb", "2h", "1/3", "2/3", 0.1727], ["Au", "1a", 0, 0, 0], ["B", "2i", "2/3", "1/3", 0.2647], ["S", "1d", "1/3", "2/3", 0.5]], "relaxed_in": "r²SCAN", "starting_structure": "a calculated one from the Open Quantum Materials Database"}, "values": {"sites": {"Au": {"isomer_shift_mm_per_s": null, "quadrupole_splitting_mm_per_s": -4.02, "Vzz_1e21_V_per_m2": -37.9, "asymmetry": 0, "Vzz_axis": "along c"}}}, "ground_state": {"method": "r²SCAN", "program": "dft", "energy_above_hull_meV_per_atom": 65, "magnetic_order": "none"}, "notes_on_the_results": {"notes": ["The parameters are for atoms at rest. Velocities are for the γ ray of 77.3 keV. The splitting has the sign of eQVzz, for the ground level's tabulated quadrupole moment Q of +547 mb (Stone, IAEA, INDC(NDS)-0833, 2021).", "At Au the isomer shift comes out as +5.38 mm/s.", "By Löwdin's projections in the DFT code, Au's d orbitals hold 9.57 electrons, and dxy + dx²−y² − (dxz + dyz)/2 − dz² is +0.07, with z along the axis of Vzz. These counts move charge from anions to cations, so they compare only between sites with like neighbours, and to about 0.03 electron. A positive imbalance makes Vzz more positive, but uneven p orbitals, which aren't counted, often outweigh it.", "The isomer shift is against a source in Pt, from the density at the nucleus by a straight line that is fitted to the measured shifts of 12 sites. It misses those by nearly a fifth of their range, so the shift isn't given as a value."]}, "run_times": {"this_property": ["r²SCAN single point with electric field gradients (8 atoms, 4,375 k-points): 2.0 min on 4 vCPUs (Intel Xeon).", "r²SCAN single point with electric field gradients on a coarser k-mesh as a check (8 atoms, 1,805 k-points): 44 s on 4 vCPUs (Intel Xeon).", "r²SCAN single point (8 atoms, 900 k-points): 19 s on 4 vCPUs (AMD EPYC).", "Together these used 12 vCPU-minutes."]}}